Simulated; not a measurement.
{"material": "amorphous Si₀.₆P₀.₄O₂.₂ on GaN", "family": "amorphous insulators on GaN and silicon carbide", "design": {"channel": "GaN", "host": "Si", "guest": "P", "share": 0.4, "nitrogen": 0}, "what": "one cell of amorphous Si₀.₆P₀.₄O₂.₂", "formula": "O77P14Si21", "method": "Quenched from the melt with the learned potential PET-MAD, which also gave the vibrations, and relaxed with its cell in r²SCAN (our DFT code). The gap with vibrations is from one snapshot, so its difference from the gap at rest is noisy. A gap is at Γ. It passes over one filled level for every 20 anions, and up to as many empty ones that are spread over fewer than ten atoms. The optical permittivity is from r²SCAN in VASP.", "check_against_measurements": {"summary": "Barriers for holes were compared with 18 photoemission values from three groups, mostly of simple oxides on GaN. A change of insulator within one group's values was 0.63 eV off, against 1.03 eV for predicting no change, but among the metal oxides alone it was hardly better than predicting no change. Barriers for electrons failed the same check (1.6 eV off, no better than no change), and oxynitrides, the interface's own dipole and the other properties are unchecked.", "properties": {"barrier for holes": {"bar": "missed, with an error in a change of 0.63 eV, where 0.5 was allowed and predicting no change gives 1.03", "least_change_taken_as_resolved": "0.65 eV"}}, "failed": {"barrier for electrons": "an error in a change of 1.63 eV, against a bar of 0.50 and 1.60 for predicting no change"}}, "known_limit": "Against 12 measured cases on GaN and SiC, ten of this method's conduction edges were within about 0.8 eV, as often high as low. MgO's was about 3 eV too low, and that of an oxide of Al and Ti 1.5 eV too high. So a change in the barrier for electrons between insulators was no better than predicting none.", "caveats": ["By our own rule, a cell is partly crystallised if its cations' strongest Bragg peak is over half a perfect crystal's. Glassy ones have 0.15 to 0.4 of it, and some lie between.", "The hybrid's gaps of these glasses can miss those of real films by about 2 eV either way. Silica's is 9.9 eV against a measured 8.9 (Afanas'ev and Stesmans, 2000), and MgO's barriers on GaN are 2.3 eV for holes and 0.1 for electrons, against a measured 1.2 and 2.8 (Supardan and colleagues, 2019)."], "quench_ps": 13.8, "partly_crystallised": false, "density_g_cm3": 2.018, "optical_permittivity_zz": 2.028, "gap_ev": {"r2scan": 5.517, "hse06": 6.587, "dielectric_dependent_pbe0": 9.858, "dielectric_dependent_pbe0_with_vibrations": 9.798}, "cations": {"P": {"anions_around": 4.0, "median_bond_angstrom": 1.566}, "Si": {"anions_around": 4.048, "median_bond_angstrom": 1.623}}, "largest_force_left_ev_angstrom": 0.067, "structure_from_learned_potential": {"lattice_angstrom": [[12.278, 0.0, 0.0], [0.0, 12.278, 0.0], [0.0, 0.0, 12.278]], "sites_fractional": [["O", 0.6193, 0.963, 0.5251], ["O", 0.3623, 0.4367, 0.5751], ["O", 0.6563, 0.3061, 0.2771], ["O", 0.9196, 0.4779, 0.5336], ["Si", 0.2257, 0.9948, 0.6992], ["Si", 0.4886, 0.0926, 0.1594], ["P", 0.8647, 0.532, 0.423], ["Si", 0.6242, 0.7947, 0.0592], ["O", 0.2544, 0.472, 0.0003], ["O", 0.9895, 0.2803, 0.4733], ["O", 0.0562, 0.1316, 0.9364], ["Si", 0.7125, 0.3361, 0.94], ["O", 0.5199, 0.9666, 0.1792], ["O", 0.9235, 0.6919, 0.0569], ["O", 0.7804, 0.333, 0.5828], ["Si", 0.7974, 0.1307, 0.8015], ["P", 0.5684, 0.395, 0.3109], ["O", 0.29, 0.9056, 0.7756], ["O", 0.2447, 0.9921, 0.3735], ["P", 0.8764, 0.4146, 0.6329], ["O", 0.0007, 0.1397, 0.1404], ["P", 0.9275, 0.1949, 0.2279], ["O", 0.2819, 0.1133, 0.6805], ["Si", 0.5377, 0.2806, 0.5139], ["O", 0.1233, 0.3024, 0.0552], ["O", 0.2973, 0.6772, 0.0049], ["Si", 0.1998, 0.5911, 0.0253], ["O", 0.8375, 0.638, 0.862], ["O", 0.6419, 0.5576, 0.8128], ["O", 0.7723, 0.6, 0.4518], ["O", 0.9256, 0.1269, 0.78], ["O", 0.7434, 0.1539, 0.6809], ["O", 0.8381, 0.8434, 0.9228], ["Si", 0.9674, 0.4466, 0.2769], ["O", 0.4563, 0.3387, 0.2814], ["O", 0.8248, 0.0203, 0.0329], ["O", 0.0794, 0.5822, 0.9648], ["O", 0.5086, 0.308, 0.6383], ["O", 0.7931, 0.4323, 0.9001], ["Si", 0.0945, 0.1732, 0.0527], ["Si", 0.6959, 0.2395, 0.1698], ["Si", 0.4058, 0.3782, 0.6841], ["O", 0.416, 0.1341, 0.2589], ["O", 0.4892, 0.8952, 0.7203], ["O", 0.026, 0.0727, 0.5185], ["O", 0.3002, 0.8057, 0.4538], ["O", 0.5707, 0.3871, 0.4401], ["O", 0.656, 0.9048, 0.9875], ["Si", 0.0162, 0.6011, 0.0847], ["O", 0.1088, 0.0128, 0.7565], ["Si", 0.2142, 0.3886, 0.3166], ["Si", 0.3805, 0.7352, 0.5329], ["O", 0.2557, 0.4103, 0.1933], ["O", 0.3486, 0.7501, 0.6604], ["O", 0.7525, 0.0108, 0.841], ["O", 0.5884, 0.3781, 0.9139], ["O", 0.5828, 0.5018, 0.2633], ["Si", 0.4205, 0.6888, 0.9615], ["P", 0.3929, 0.8327, 0.7497], ["O", 0.3116, 0.304, 0.7398], ["O", 0.4408, 0.2159, 0.455], ["Si", 0.831, 0.7168, 0.9673], ["O", 0.4493, 0.4631, 0.7722], ["P", 0.9709, 0.1634, 0.4654], ["O", 0.8484, 0.4275, 0.3475], ["O", 0.28, 0.4716, 0.3969], ["O", 0.5965, 0.1615, 0.1342], ["Si", 0.5394, 0.4913, 0.8633], ["O", 0.138, 0.6261, 0.1403], ["O", 0.2904, 0.1301, 0.8938], ["O", 0.2613, 0.2661, 0.3393], ["Si", 0.0546, 0.1235, 0.8053], ["P", 0.529, 0.9025, 0.4805], ["O", 0.2118, 0.1145, 0.0843], ["O", 0.4777, 0.5714, 0.9474], ["P", 0.7572, 0.2085, 0.5696], ["O", 0.1256, 0.2233, 0.7531], ["O", 0.2086, 0.2692, 0.5654], ["O", 0.5029, 0.7845, 0.5208], ["Si", 0.7718, 0.5334, 0.8178], ["P", 0.6107, 0.919, 0.2573], ["O", 0.6439, 0.8162, 0.1895], ["P", 0.289, 0.9333, 0.4654], ["P", 0.7722, 0.9501, 0.9529], ["P", 0.289, 0.5207, 0.5132], ["O", 0.415, 0.9669, 0.4907], ["O", 0.8063, 0.1729, 0.2026], ["O", 0.2274, 0.9425, 0.5769], ["O", 0.5376, 0.8728, 0.3529], ["P", 0.2269, 0.2298, 0.6754], ["O", 0.0883, 0.411, 0.3204], ["O", 0.4065, 0.7547, 0.8479], ["Si", 0.3881, 0.2359, 0.336], ["O", 0.8345, 0.1473, 0.4967], ["O", 0.963, 0.504, 0.1547], ["O", 0.4997, 0.7611, 0.0382], ["O", 0.948, 0.3147, 0.2198], ["P", 0.3113, 0.1492, 0.0088], ["O", 0.724, 0.3182, 0.0694], ["O", 0.7106, 0.7032, 0.0218], ["O", 0.3333, 0.2724, 0.0419], ["O", 0.7472, 0.2242, 0.8786], ["O", 0.9652, 0.5705, 0.3562], ["O", 0.805, 0.502, 0.6934], ["O", 0.9487, 0.3533, 0.7033], ["Si", 0.2398, 0.3646, 0.0727], ["O", 0.6956, 0.9944, 0.2901], ["O", 0.4128, 0.0872, 0.051], ["O", 0.3788, 0.6119, 0.4926], ["O", 0.9547, 0.1332, 0.3332], ["O", 0.6452, 0.2027, 0.5155], ["O", 0.1918, 0.5587, 0.5686]]}, "structure_after_r2scan": {"lattice_angstrom": [[12.044, 0.033, 0.172], [0.033, 12.305, -0.0], [0.172, -0.0, 12.527]], "sites_fractional": [["O", 0.6354, 0.9491, 0.5121], ["O", 0.3623, 0.442, 0.576], ["O", 0.6578, 0.3089, 0.2714], ["O", 0.9205, 0.4775, 0.5322], ["Si", 0.2322, 0.0004, 0.7035], ["Si", 0.4862, 0.0918, 0.1597], ["P", 0.859, 0.5326, 0.4285], ["Si", 0.6154, 0.7921, 0.0539], ["O", 0.2584, 0.4733, 0.0087], ["O", 0.994, 0.281, 0.4653], ["O", 0.0537, 0.1397, 0.9404], ["Si", 0.7098, 0.3353, 0.9393], ["O", 0.5144, 0.9653, 0.18], ["O", 0.9164, 0.6905, 0.0553], ["O", 0.7819, 0.331, 0.5876], ["Si", 0.7925, 0.1286, 0.8035], ["P", 0.5684, 0.3949, 0.3133], ["O", 0.3, 0.9112, 0.7743], ["O", 0.2556, 0.0023, 0.3839], ["P", 0.8813, 0.4129, 0.6312], ["O", 0.0034, 0.1421, 0.1448], ["P", 0.9251, 0.1964, 0.2302], ["O", 0.2873, 0.1193, 0.6848], ["Si", 0.5395, 0.275, 0.511], ["O", 0.1252, 0.3053, 0.0624], ["O", 0.2852, 0.6796, 0.989], ["Si", 0.1939, 0.5893, 0.0225], ["O", 0.8429, 0.6344, 0.8622], ["O", 0.6451, 0.5577, 0.8146], ["O", 0.7648, 0.5985, 0.464], ["O", 0.9243, 0.1276, 0.785], ["O", 0.7405, 0.1538, 0.6855], ["O", 0.8363, 0.8413, 0.9212], ["Si", 0.9609, 0.4494, 0.2803], ["O", 0.4551, 0.3384, 0.2875], ["O", 0.8224, 0.0203, 0.0255], ["O", 0.0718, 0.5692, 0.9688], ["O", 0.5071, 0.3059, 0.6323], ["O", 0.7951, 0.4283, 0.8975], ["Si", 0.0952, 0.1771, 0.054], ["Si", 0.6951, 0.2402, 0.1661], ["Si", 0.4071, 0.382, 0.6807], ["O", 0.4109, 0.1358, 0.2571], ["O", 0.5018, 0.8896, 0.7125], ["O", 0.0427, 0.0747, 0.5037], ["O", 0.2997, 0.8119, 0.4588], ["O", 0.5747, 0.3809, 0.439], ["O", 0.6505, 0.904, 0.9878], ["Si", 0.0079, 0.5986, 0.086], ["O", 0.1132, 0.0168, 0.7647], ["Si", 0.2126, 0.3899, 0.3201], ["Si", 0.3802, 0.7367, 0.5316], ["O", 0.2602, 0.4086, 0.1988], ["O", 0.3509, 0.7531, 0.6581], ["O", 0.7481, 0.0076, 0.8405], ["O", 0.5847, 0.38, 0.9152], ["O", 0.5801, 0.5041, 0.2721], ["Si", 0.414, 0.6901, 0.9526], ["P", 0.4006, 0.8331, 0.7444], ["O", 0.3109, 0.3109, 0.7404], ["O", 0.4436, 0.2099, 0.4521], ["Si", 0.8282, 0.7146, 0.9638], ["O", 0.4554, 0.4638, 0.7661], ["P", 0.9782, 0.1638, 0.4607], ["O", 0.8416, 0.4289, 0.3548], ["O", 0.2766, 0.4702, 0.4017], ["O", 0.5966, 0.1602, 0.1354], ["Si", 0.5385, 0.4917, 0.8608], ["O", 0.131, 0.6289, 0.1354], ["O", 0.3016, 0.1384, 0.894], ["O", 0.2569, 0.2671, 0.3461], ["Si", 0.0543, 0.1269, 0.8122], ["P", 0.5375, 0.8959, 0.4748], ["O", 0.2133, 0.1151, 0.0789], ["O", 0.4709, 0.5718, 0.9412], ["P", 0.7605, 0.2066, 0.5757], ["O", 0.1258, 0.2263, 0.7596], ["O", 0.2078, 0.2717, 0.5723], ["O", 0.5074, 0.7783, 0.5135], ["Si", 0.7765, 0.5309, 0.8183], ["P", 0.6076, 0.9133, 0.2502], ["O", 0.6331, 0.8086, 0.182], ["P", 0.2955, 0.9395, 0.4725], ["P", 0.7689, 0.9483, 0.9504], ["P", 0.2839, 0.5211, 0.5149], ["O", 0.425, 0.9646, 0.4966], ["O", 0.805, 0.1716, 0.1992], ["O", 0.2332, 0.9495, 0.5835], ["O", 0.5353, 0.8705, 0.3486], ["P", 0.2279, 0.2343, 0.68], ["O", 0.085, 0.4161, 0.3182], ["O", 0.4117, 0.7548, 0.8402], ["Si", 0.3859, 0.234, 0.3388], ["O", 0.846, 0.1432, 0.5113], ["O", 0.953, 0.5061, 0.1605], ["O", 0.4886, 0.7613, 0.0322], ["O", 0.9425, 0.3163, 0.2253], ["P", 0.3172, 0.1526, 0.0077], ["O", 0.7232, 0.3173, 0.0657], ["O", 0.7029, 0.7004, 0.0138], ["O", 0.3386, 0.2738, 0.0457], ["O", 0.7396, 0.2217, 0.8793], ["O", 0.9578, 0.5735, 0.3577], ["O", 0.811, 0.499, 0.6961], ["O", 0.9583, 0.3512, 0.6944], ["Si", 0.2438, 0.3661, 0.08], ["O", 0.6995, 0.9833, 0.2754], ["O", 0.4166, 0.0876, 0.0507], ["O", 0.3711, 0.6149, 0.4906], ["O", 0.9473, 0.1342, 0.3336], ["O", 0.6507, 0.1983, 0.5172], ["O", 0.183, 0.5561, 0.571]]}, "run_times": ["r²SCAN and HSE06 on the channel's crystal in our DFT code (4 atoms): 11 s on 16 vCPUs (Intel Xeon).", "melt, quench and vibrations of the glass with PET-MAD, 6 runs (112 atoms): 1,747 to 2,928 s each on 4 vCPUs (AMD EPYC).", "r²SCAN relaxation of the glass in our DFT code, 6 runs (112 atoms): 203 to 771 s each on 16 vCPUs (AMD EPYC, Intel Xeon).", "levels of the glass in our DFT code, once with HSE06 and twice with dielectric-dependent PBE0, 6 runs (112 atoms): 220 to 717 s each on 16 vCPUs (AMD EPYC, Intel Xeon).", "melt and quench of the insulator on the channel with PET-MAD, 10 runs (289 atoms): 1,293 to 3,683 s each on 16 vCPUs (AMD EPYC).", "r²SCAN relaxation of the stack in our DFT code, 10 runs (379 atoms): 334 to 2,213 s each on 16 vCPUs (AMD EPYC, Intel Xeon)."]}